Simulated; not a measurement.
{"material": "amorphous Si₉₁B₉ oxynitride with 71% N", "nominal_atomic_percent": {"B": 3.68, "N": 41.94, "O": 17.13, "Si": 37.25}, "how_its_cells_were_made": "The learned potential PET-MAD-S 1.6 cooled 6 melts of about 99 atoms (starting temperature 3700 to 4400 K) at 100 to 120 K/ps, with its pressure corrected to DFT's, to 45% of their starting temperature, and then to 300 K in a few ps. VASP, in r²SCAN+rVV10 without spin, then relaxed each glass's atoms and volume at 0 K. Springs kept the hot anions from pairing. So fast a quench leaves more disorder than a real glass has, and the composition may really crystallise or unmix.", "caution": "Some of these results are doubtful; see the notes after them.", "cell": "Number 6 of 6. One cell's values scatter about the glass's.", "atoms_in_the_cell": {"B": 4, "N": 42, "O": 17, "Si": 37}, "structure": {"method": "A learned potential's quench, last relaxed in r²SCAN+rVV10 by our DFT code.", "cubic_cell_side_angstrom": 10.542, "positions_angstrom": {"B": [[5.31, 2.8, 2.72], [9.65, 1.54, 6.12], [3.94, 4.8, 9.27], [7.51, 5.76, 2.29]], "N": [[9.22, 8.21, 4.5], [2.18, 0.58, 6.34], [10.18, 6.94, 6.28], [3.11, 5.66, 8.4], [3.98, 0.04, 0.75], [2.21, 8.29, 7.54], [1.46, 7.23, 3.95], [0.73, 10.0, 4.33], [6.26, 0.96, 10.23], [2.64, 5.48, 1.74], [9.3, 0.12, 6.14], [8.48, 4.19, 4.8], [8.53, 0.23, 3.33], [7.92, 8.64, 7.32], [7.71, 4.49, 2.0], [0.0, 2.17, 5.16], [2.4, 8.89, 2.11], [5.14, 8.96, 3.14], [0.15, 0.75, 1.38], [7.22, 6.99, 2.63], [6.05, 10.35, 5.02], [3.91, 0.52, 8.59], [4.77, 7.6, 1.22], [0.53, 6.38, 8.95], [5.46, 3.71, 3.86], [6.65, 4.23, 6.44], [8.43, 2.09, 0.93], [10.01, 2.83, 2.67], [5.97, 1.46, 2.58], [1.57, 1.38, 9.63], [2.64, 7.48, 10.29], [4.18, 5.05, 6.11], [6.83, 0.6, 7.68], [7.17, 1.9, 5.05], [3.21, 9.16, 4.91], [4.5, 2.89, 1.5], [1.37, 9.65, 10.15], [0.18, 5.19, 3.87], [2.59, 3.0, 7.51], [0.13, 7.4, 1.06], [9.13, 4.92, 7.56], [9.12, 0.37, 9.3]], "O": [[5.68, 9.0, 8.75], [2.78, 4.6, 4.08], [1.83, 3.07, 1.4], [9.9, 4.74, 0.42], [1.26, 5.05, 6.61], [5.32, 8.23, 6.16], [7.61, 6.56, 5.85], [4.76, 6.36, 3.73], [9.16, 2.24, 7.16], [6.01, 6.49, 7.92], [8.03, 3.01, 9.21], [1.97, 1.62, 3.51], [0.21, 3.43, 8.91], [4.73, 1.76, 6.4], [4.98, 4.16, 8.57], [2.86, 3.72, 9.92], [4.35, 5.23, 0.05]], "Si": [[8.09, 5.06, 6.23], [0.22, 0.39, 10.17], [1.04, 2.0, 2.21], [2.44, 9.39, 6.42], [3.61, 6.53, 0.72], [6.89, 0.72, 3.82], [8.4, 10.31, 7.64], [1.47, 8.35, 0.71], [5.63, 7.35, 2.69], [2.79, 0.16, 9.92], [8.69, 7.74, 6.07], [1.73, 2.9, 8.99], [9.99, 3.66, 4.24], [9.55, 9.86, 4.51], [4.35, 4.95, 4.41], [1.79, 5.64, 3.28], [1.95, 8.84, 3.74], [2.19, 7.09, 8.71], [4.08, 9.12, 1.77], [5.19, 1.3, 1.03], [8.97, 3.71, 1.37], [6.86, 3.52, 4.89], [3.36, 1.51, 7.23], [10.47, 6.86, 4.57], [7.89, 1.55, 9.97], [5.45, 5.06, 7.29], [6.19, 1.07, 6.16], [10.51, 6.18, 0.01], [0.05, 5.79, 7.43], [5.61, 0.1, 8.85], [2.79, 4.68, 7.02], [6.23, 8.05, 7.52], [3.19, 3.94, 1.04], [4.92, 9.12, 4.83], [1.29, 1.02, 4.89], [9.26, 3.39, 8.26], [9.23, 1.23, 2.14]]}}, "density": {"method": "The volume that VASP's r²SCAN+rVV10 gave after the learned potential's quench.", "known_error": "It was 4% from the measured density (root mean square) in 45 oxide glasses and dense films.", "g_per_cm3": 2.75}, "thermal_conductivity": {"method": "Calculated by the harmonic theory of Allen and Feldman, in r²SCAN+rVV10 without spin, by our plane-wave PAW DFT code. That relaxed the cell's atoms again at its volume, to 0.003 eV/Å, and found its force constants by perturbation theory, at 500 eV and Γ. They were interpolated to 4×4×4 wavevectors, with the long-ranged forces of the Born charges. A mode's diffusivity sums its couplings to the others by the heat flux, and we gave that sum's delta function a Gaussian's standard deviation of 1.8 meV, which is four spacings of the lower half of the modes. The modes have Bose–Einstein statistics, and the structure is frozen at every temperature. Anharmonicity, the long free paths of sound waves, any electrons' heat and a film's interfaces are left out.", "known_error": "It usually reads low, and it failed its check on films. For about 55 bulk oxide glasses at room temperature, it gave a median 0.8 of the measured value, and 0.65 to 1.1 for eight in ten. About a quarter of those were measured as diffusivities, which we multiplied by our own heat capacities. For 19 oxide and nitride films the median was 0.8 too, but that range was 0.5 to 1.6, and it predicted the changes between one laboratory's films no better than assuming none. In–Zn and In–Ga–Zn oxides read 0.45 to 0.75, and no oxide of Hf or Zr could be checked. Other temperatures are nearly unchecked, and the cold values can be much lower still, as Si₃N₄'s was at 100 K.", "cautions": ["Some of these results are doubtful; see the notes after them."], "at_300_k_w_per_m_k": 1.19, "along_x_y_and_z_at_300_k_w_per_m_k": [1.12, 1.18, 1.27], "by_temperature_w_per_m_k": {"100 K": 0.433, "150 K": 0.702, "200 K": 0.911, "250 K": 1.07, "300 K": 1.19, "400 K": 1.35, "500 K": 1.45, "600 K": 1.52}, "notes_on_the_results": {"cautions": ["In this cell, halving or doubling the Gaussian changes the value at 100 K by 13%."]}}, "dielectric_response": {"method": "Perturbation theory in r²SCAN+rVV10 by our DFT code, on a shifted 2×2×2 mesh, with the ions' part from the harmonic modes at Γ. One soft mode can dominate that part in a cell.", "known_error": "These weren't themselves checked against measurements. In 356 oxide cells both constants were a median 2% above those of a method in VASP, whose static constant erred by about 25% against measured oxides. That one was 1.6 to 1.8 times too high for five of nine films with much La or Zr, and only 0.4 to 0.6 of the four highest measured constants, those of Nb₂O₅, SrTa₂O₆, LaLuO₃ and a bismuth borate.", "electronic_dielectric_constant": 3.47, "static_dielectric_constant": 6.71, "mean_born_charges_e": {"B": 2.0, "N": -2.27, "O": -1.92, "Si": 3.24}}, "notes_on_the_results": {"caution": ["In this cell, as last relaxed in r²SCAN+rVV10 by our DFT code, boron has only two neighbours within 2 Å at 1 of 4 sites. The learned potential's fast quench often leaves such atoms, which a real glass needn't have. In r²SCAN+rVV10, cells with them typically have a harmonic mode at 1,800 to 2,100 cm⁻¹, which cells without them lack."]}, "run_times": ["r²SCAN+rVV10 relaxation, perturbation theory with a field and Allen–Feldman sums in our DFT code (100 atoms): 469 s on 16 vCPUs (AMD EPYC)."]}